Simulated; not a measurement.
{"formula": "W4Fe3", "space_group": "P6/mmm", "property": "orbital make-up of the electronic states", "method": {"name": "r²SCAN, with Löwdin's projections of the states", "program": "our DFT code", "known_error": "In our tests on 61 crystals, our DFT code and VASP agreed within 0.05 eV on a centre and 1 point on a share nine times in ten, but another choice of orbitals often changes a share by 10 to 60% of itself, and typically moves a centre by 0.1 eV, or by 0.3 for an early metal's d and 0.7 for a metal's p."}, "notes": ["Our DFT code projects the states on free atoms' orbitals, made orthogonal by Löwdin's method, and our own script averages over energy, so counts and shares are approximate.", "A shell's centre is the mean energy of the middle 80% of its filled states, over all its element's atoms, and its marks are the means around their 10% and 90% points. Its count includes its share of the bonds, so a formally empty shell has one too.", "Energies are from the Fermi level, and states are counted down to −12 eV, or −17 for W 5d. A shell may have gaps between its marks, so its centre is a mean and needn't be a level. Weight in a distant band can pull a mark far out, and the centre too.", "Densities of states are of both spins, and are converged to about 5%, except beside narrow peaks and in dips. Those at the Fermi level are averaged over about 0.1 eV, so beside a steep edge they take in its tail.", "The rest of the states lies in shells that aren't named, such as most elements' outer s, or in no orbital, as between the atoms. Most metals' empty p shells aren't projected on, so their neighbours' counts and shares take in part of that weight.", "These states are calculated without spin–orbit coupling, which would split W 5d.", "The remaining notes are on the crystal's structure and ground state.", "r²SCAN puts the magnetic metals Cr, Fe and Co too low in energy beside many of their compounds, so one that has been made can seem unstable, most of all where that element is among its competing phases.", "r²SCAN can give a metal moments that are too large, or that the real one lacks, and can choose the wrong order."], "caution": "The crystal's structure or ground state is in some doubt; see the notes after the results.", "structure": {"cell": {"a": 4.766, "c": 4.914}, "sites": [["W", "2c", "1/3", "2/3", 0], ["W", "2e", 0, 0, 0.2457], ["Fe", "3g", 0.5, 0, 0.5]], "relaxed_in": "r²SCAN", "starting_structure": "a calculated one from the Alexandria database"}, "values": {"filled_shells": {"W 5d": {"electrons_per_atom": 5.0, "centre_eV": -2.98, "lower_mark_eV": -5.4, "upper_mark_eV": -0.8}, "Fe 3d": {"electrons_per_atom": 6.7, "centre_eV": -2.76, "lower_mark_eV": -4.9, "upper_mark_eV": -0.9}}, "states_at_the_fermi_level_per_eV_per_atom": 0.93, "mean_states_per_eV_per_atom_in_ranges_from_the_fermi_level": {"−1.5 to 0 eV": 0.78, "−0.3 to 0 eV": 0.73, "0 to 0.3 eV": 0.86, "0 to 1.5 eV": 0.9}, "shares_at_the_fermi_level_percent": {"W 5d": 52, "Fe 3d": 42, "the rest": 6}, "states_at_the_fermi_level_per_eV_per_atom_of_its_element": {"W 5d": 0.84, "Fe 3d": 0.91}}, "ground_state": {"method": "r²SCAN", "program": "our DFT code", "energy_above_hull_meV_per_atom": 162, "magnetic_order": "antiferromagnetic"}, "notes_on_the_results": {"notes": ["Within 1.5 eV of the Fermi level the density of states, per eV and atom and averaged over about 0.1 eV, is highest (1.40) at the lower end of that range. Within 1.5 eV of the Fermi level it is lowest (0.62) at −1.20 eV.", "The remaining notes are on the crystal's structure and ground state.", "Spin–orbit coupling takes the ground state's density of states at the Fermi level from 0.93 to 0.65 per eV per atom. So large a change may come from a sharp peak, and is then unreliable."]}, "run_times": {"this_property": ["Our DFT code, r²SCAN single point with density of states (14 atoms, 324 k-points, 1,792-point k-mesh for the density of states, spin-polarised): 34 s on 16 vCPUs (AMD EPYC)."]}}